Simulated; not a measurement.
{"formula": "CsMn2P2", "space_group": "I4/mmm", "property": "orbital make-up of the electronic states", "method": {"name": "r²SCAN, with Löwdin's projections of the states", "program": "our DFT code", "known_error": "In our tests on 61 crystals, our DFT code and VASP agreed within 0.05 eV on a centre and 1 point on a share nine times in ten, but another choice of orbitals often changes a share by 10 to 60% of itself, and typically moves a centre by 0.1 eV, or by 0.3 for an early metal's d and 0.7 for a metal's p."}, "notes": ["Our DFT code projects the states on free atoms' orbitals, made orthogonal by Löwdin's method, and our own script averages over energy, so counts and shares are approximate.", "A shell's centre is the mean energy of the middle 80% of its filled states, over all its element's atoms, and its marks are the means around their 10% and 90% points. Its count includes its share of the bonds, so a formally empty shell has one too.", "Energies are from the Fermi level, and states are counted down to −12 eV, or −17 for Cs 5p and P 3p. A shell may have gaps between its marks, so its centre is a mean and needn't be a level. Weight in a distant band can pull a mark far out, and the centre too.", "Densities of states are of both spins, and are converged to about 5%, except beside narrow peaks and in dips. Those at the Fermi level are averaged over about 0.1 eV, so beside a steep edge they take in its tail.", "The empty d shell of Cs isn't projected on, though those of Ca, Sr and Ba are. So the other atoms' figures take in part of that weight, and can read up to about a fifth higher than they would beside one of those three.", "The rest of the states lies in shells that aren't named, such as most elements' outer s, or in no orbital, as between the atoms. Most metals' empty p shells aren't projected on, so their neighbours' counts and shares take in part of that weight.", "These states are calculated without spin–orbit coupling, which would split Cs 5p.", "The remaining notes are on the crystal's structure and ground state.", "r²SCAN can give a metal moments that are too large, or that the real one lacks, and can choose the wrong order.", "r²SCAN's large moments on Mn made several metals' volumes over 5% too large in our tests."], "values": {"filled_shells": {"Cs 5p": {"electrons_per_atom": 6.0, "centre_eV": -9.22, "lower_mark_eV": -9.7, "upper_mark_eV": -9.0}, "Mn 3d": {"electrons_per_atom": 5.6, "centre_eV": -2.94, "lower_mark_eV": -4.4, "upper_mark_eV": -1.0}, "P 3p": {"electrons_per_atom": 4.3, "centre_eV": -2.89, "lower_mark_eV": -4.7, "upper_mark_eV": -0.8}}, "states_at_the_fermi_level_per_eV_per_atom": 0.76, "mean_states_per_eV_per_atom_in_ranges_from_the_fermi_level": {"−1.5 to 0 eV": 0.45, "−0.3 to 0 eV": 0.55, "0 to 0.3 eV": 0.63, "0 to 1.5 eV": 0.33}, "shares_at_the_fermi_level_percent": {"P 3p": 47, "Mn 3d": 45, "the rest": 8}, "states_at_the_fermi_level_per_eV_per_atom_of_its_element": {"Mn 3d": 0.86, "P 3p": 0.91}}, "structure": {"cell": {"a": 4.178, "c": 13.954}, "sites": [["Cs", "2a", 0, 0, 0], ["Mn", "4d", 0, 0.5, 0.25], ["P", "4e", 0, 0, 0.3319]], "relaxed_in": "r²SCAN", "starting_structure": "a measured one from the Crystallography Open Database"}, "ground_state": {"method": "r²SCAN", "program": "our DFT code", "energy_above_hull_meV_per_atom": 0, "magnetic_order": "antiferromagnetic"}, "notes_on_the_results": {"notes": ["Within 1.5 eV of the Fermi level the density of states, per eV and atom and averaged over about 0.1 eV, is highest (0.95) at the upper end of that range. Unaveraged, it is under 0.002, as in a gap or a very light band, from about +0.38 to +0.93 eV."]}, "run_times": {"this_property": ["Our DFT code, r²SCAN single point with density of states (10 atoms, 243 k-points, 1,280-point k-mesh for the density of states, spin-polarised): 17 s on 16 vCPUs (AMD EPYC)."]}}